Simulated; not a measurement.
{"formula": "C17H20Br2O", "space_group": "P2_1", "property": "band gap", "method": {"name": "HSE06, without phonons or spin–orbit coupling, but for the values that name the coupling", "program": "dft", "known_error": ""}, "notes": ["Coordinates of k are in the reciprocal axes of the conventional cell."], "structure": {"cell": {"a": 10.316, "b": 6.892, "c": 11.626, "beta": 110.55}, "sites": [["C", "2a", 0.0145, 0.0028, 0.018], ["C", "2a", 0.0394, 0.5121, 0.7949], ["C", "2a", 0.0566, 0.0102, 0.1455], ["C", "2a", 0.1168, 0.0018, 0.9532], ["C", "2a", 0.1274, 0.4975, 0.0487], ["C", "2a", 0.176, 0.8571, 0.5177], ["C", "2a", 0.1811, 0.5078, 0.8616], ["C", "2a", 0.2198, 0.8131, 0.6551], ["C", "2a", 0.2228, 0.5, 0.9896], ["C", "2a", 0.2468, 0.5973, 0.6741], ["C", "2a", 0.2818, 0.7857, 0.4621], ["C", "2a", 0.2887, 0.5059, 0.8018], ["C", "2a", 0.3237, 0.5743, 0.4897], ["C", "2a", 0.3321, 0.2989, 0.7782], ["C", "2a", 0.3543, 0.5257, 0.6229], ["C", "2a", 0.3858, 0.3188, 0.6721], ["C", "2a", 0.431, 0.1942, 0.889], ["H", "2a", 0.0017, 0.5189, 0.6955], ["H", "2a", 0.0754, 0.7885, 0.4699], ["H", "2a", 0.1022, 0.8738, 0.8947], ["H", "2a", 0.1033, 0.13, 0.8948], ["H", "2a", 0.1392, 0.858, 0.6904], ["H", "2a", 0.1663, 0.0167, 0.1993], ["H", "2a", 0.1631, 0.4918, 0.1483], ["H", "2a", 0.1522, 0.5218, 0.6162], ["H", "2a", 0.1622, 1.0133, 0.5019], ["H", "2a", 0.2227, 1.0006, 0.0187], ["H", "2a", 0.2444, 0.8077, 0.3629], ["H", "2a", 0.2363, 0.2131, 0.7396], ["H", "2a", 0.3142, 0.8931, 0.7056], ["H", "2a", 0.3322, 0.4962, 0.0438], ["H", "2a", 0.3767, 0.8715, 0.4999], ["H", "2a", 0.3813, 0.5803, 0.8629], ["H", "2a", 0.3854, 0.1781, 0.9601], ["H", "2a", 0.4065, 0.532, 0.4574], ["H", "2a", 0.4554, 0.0501, 0.8633], ["H", "2a", 0.4724, 0.7758, 0.0729], ["O", "2a", 0.441, 0.194, 0.6328], ["Br", "2a", 0.1672, 0.4015, 0.3917], ["Br", "2a", 0.4592, 0.1504, 0.2853]], "relaxed_in": "r²SCAN+rVV10", "starting_structure": "a measured one from the Crystallography Open Database"}, "values": {"band_gap_eV": 3.51, "gap_type": "indirect", "valence_top_at": "zone-boundary point k = (0.5, 0, 0)", "conduction_bottom_at": "zone-boundary point k = (0, 0.5, 0.5)", "least_direct_gap_eV": 3.54, "least_direct_gap_at": "zone-boundary point k = (0.5, 0, 0)", "band_gap_with_spin_orbit_eV": 3.51}, "ground_state": {"method": "r²SCAN+rVV10", "program": "dft", "energy_above_hull_meV_per_atom": 120, "band_gap_eV": 2.64, "magnetic_order": "none"}, "notes_on_the_results": {"notes": ["Spin–orbit coupling doesn't change the gap in r²SCAN on this structure, and so is taken not to change HSE06's."]}, "run_times": {"this_property": ["HSE06 single point with band energies (80 atoms, 18 k-points, bands at 7 k-points): 2.8 min on 32 vCPUs (Intel Xeon).", "r²SCAN single point, 2 runs (80 atoms): 22 s (18 k-points) and 43 s (48 k-points) on 16 vCPUs (Intel Xeon).", "r²SCAN single point with band energies, 2 runs (80 atoms, 18 k-points): 62 s (bands at 34 k-points) and 1.9 min (bands at 60 k-points) on 16 vCPUs (Intel Xeon).", "r²SCAN+SOC single point with band energies (80 atoms, 18 k-points, with a search for the band edges over many further k-points): 4.5 min on 16 vCPUs (Intel Xeon).", "Together these used 3.8 vCPU-hours.", "Of these, the runs added for a study of the band edges with spin–orbit coupling (methods run: r²SCAN, r²SCAN+SOC) used 2.3 vCPU-hours.", "A calculation may also rest on runs that weren't added for it."]}}